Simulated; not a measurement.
{"formula": "ZrNb2C2", "space_group": "Immm", "property": "phonon-limited electrical resistivity", "method": {"name": "Harmonic phonons and their coupling to the electrons by linear response in r²SCAN, without spin–orbit coupling, and then the Boltzmann equation, whose result our own script scales to the converged plasma energy", "program": "dft", "known_error": "In our tests it gave 0.35 to 1.6 times the measured resistivities of 37 compounds, and typically 0.85 times."}, "notes": ["The mesh of phonons stands for a supercell 12 Å wide. The electrons' smearing of 0.4 eV, with which the phonons were calculated, can hide a weak charge-density wave. For the sums over the Fermi surface, the phonons and their coupling were interpolated onto a much denser mesh.", "The resistivity that is given without an axis is the inverse of the conductivity's mean over directions, the mean free path is a mean too, and the plasma energy a root mean square.", "In our tests on 20 superconductors, λ in r²SCAN was typically 1.5 times the value inferred from experiment."], "caution": "Some of these results are doubtful; see the notes after them.", "values": {"resistivity_300K_microohm_cm": 18, "resistivity_by_axis_300K_microohm_cm": {"a": 12, "b": 16, "c": 44}, "resistivity_rise_300K_percent_per_K": 0.44, "resistivity_77K_microohm_cm": 1.7, "resistivity_of_8nm_wire_along_best_of_three_axes_300K_microohm_cm": 21, "current_weighted_mean_free_path_300K_nm": 10, "drude_lifetime_300K_fs": 17, "electronic_thermal_conductivity_by_wiedemann_franz_300K_W_per_m_K": 42, "plasma_energy_eV": 4.1, "plasma_energy_by_axis_eV": {"a": 4.9, "b": 4.5, "c": 2.6}, "root_mean_square_fermi_speed_1e6_m_per_s": 0.56, "states_of_both_spins_at_fermi_level_per_eV_per_atom": 0.29, "electron_phonon_coupling_lambda": 0.29, "transport_electron_phonon_coupling": 0.31, "phonon_energy_below_which_half_of_the_transport_coupling_lies_meV": 27, "phonon_energy_below_which_half_of_the_resistivity_at_77K_lies_meV": 20}, "structure": {"cell": {"a": 3.249, "b": 4.37, "c": 9.975}, "sites": [["Zr", "2a", 0, 0, 0], ["Nb", "4i", 0, 0, 0.3136], ["C", "4j", 0.5, 0, 0.1678]], "relaxed_in": "r²SCAN", "starting_structure": "a calculated one from the Alexandria database"}, "ground_state": {"method": "r²SCAN", "program": "dft", "energy_above_hull_meV_per_atom": 19, "magnetic_order": "none"}, "notes_on_the_results": {"notes": ["In μΩ cm, the resistivity is 1207 times the transport coupling, λ_tr, over the square of the plasma energy in eV, times 0.82 for how fully 300 K excites the phonons, and times 0.98 for the rest: the current favours the states that scatter least, and the bands change within kT of the Fermi level. The rise with temperature and the value at 77 K are by Ziman's formula, which at 77 K lay 10 to 80% above the full Boltzmann equation in our tests.", "The wire is a square one along a, the best of three directions at right angles, whose walls scatter every electron diffusely. Wires in other directions may differ: in our two tests on cubic metals, they gave up to 7% more in NiAl, and about twice as much in ReO₃.", "The mean free path isn't scaled to the converged plasma energy, and its convergence with the mesh for the Fermi surface wasn't checked. With an eighth of the points on the mesh for the Fermi surface, the resistivity comes out within 1%, and the wire's differs by under 1%. The full mesh's density of states is within 3% of the converged one. The phonons' own mesh wasn't refined. At q = (0, 0.5, 0.5) and q = (0.5, 0, 0.5) in the reciprocal axes of the cell that is given, where a distortion would double the primitive cell, the phonons are merely interpolated, so an instability there could be missed."]}, "run_times": {"this_property": ["r²SCAN single point, 2 runs (5 atoms): 5 s (144 k-points) and 7 s (1,296 k-points) on 4 vCPUs.", "r²SCAN relaxation (5 atoms, 540 k-points, 4 steps): 16 s on 4 vCPUs (Intel Xeon Platinum 8259CL).", "r²SCAN DFPT electron–phonon coupling with its ground state, Boltzmann resistivity and Eliashberg equations (5 atoms, 864 k-points, 32-point q-mesh, 16,384-point fine k- and q-mesh): 44 min on 60 vCPUs (Intel Xeon).", "Together these used 44 vCPU-hours."]}}